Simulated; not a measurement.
{"material": "amorphous Hf₃₀Zr₂₅Ti₂₃Al₂₂ oxide", "family": "amorphous high-κ oxides", "design": {"base": "Zr", "second": "Al", "second_percent": 22, "third": "Ti", "third_percent": 23, "fourth": "Hf", "fourth_percent": 30, "nitrogen": 0}, "nominal_atomic_percent": {"Al": 7.61, "Hf": 10.38, "O": 65.4, "Ti": 7.96, "Zr": 8.65}, "method": "The learned potential PET-MAD-S 1.6 cooled 6 melts of about 100 atoms (starting temperature 4000 to 4500 K) at 88 to 99 K/ps, with its pressure corrected to DFT's, to 45% of their starting temperature, and then to 300 K in a few ps. r²SCAN+rVV10 then relaxed each glass's atoms and volume at 0 K. Springs kept the hot anions from pairing. So fast a quench leaves more disorder than a real glass has, and the composition may really crystallise or unmix. VASP then calculated the cells in r²SCAN+rVV10 at one k-point, without spin. A learned potential proposes how the ions follow a strain or a field, and directions in which it slides are pinned. That can leave one cell's modulus a fifth too high. The moduli are Voigt's averages, an upper bound. Neighbours are counted within 1.32 times the cation's usual distance to its three nearest anions, and their means are over the cations. The mean bond length averages each kind of bond's median. The formation energy is from the elements' crystals and molecules, with no correction. The electrons' responses are plain r²SCAN's. The spectrum is of independent electrons on a finer mesh, with the empty bands raised by HSE06's shift. Tauc's line is fitted where α is 30,000 to 200,000 per cm, and no gap is given where it ends well below the cells' lowest transitions. The index is at 633 nm, from ε∞ in a finite field, with that spectrum's dispersion.", "check_against_measurements": {"summary": "Against measurements on dense films and bulk glasses of oxides and oxynitrides, this method's mean error, and its root-mean-square error in a change, were: density 1% low and 5% (45 cases); Young's modulus 18% low and 21% (29 cases); index 1% high and 3% (34 cases); dielectric constant κ 3% low and 37% (76 cases); Tauc gap 13% low and 23% (31 cases, and 1 with no value). Over amorphous materials of all sorts, they were 1% high and 2% for 50 bond lengths, and 1% high and 13% for 53 coordination numbers. No formation energy or thermal conductivity was compared.", "properties": {"density": {"bar": "met", "least_change_taken_as_resolved": "12%"}, "Young's modulus": {"bar": "missed, with an error in a change of 21% (23% among films), against a bar of 11% and 64% for predicting no change", "least_change_taken_as_resolved": "26%"}, "refractive index": {"bar": "missed, with an error in a change of 4.1% among films, against a bar of 3.5% and 19% for predicting no change", "least_change_taken_as_resolved": "7%"}, "dielectric constant κ": {"bar": "missed, with an error in a change of 37% (45% among films), against a bar of 15% and 90% for predicting no change", "least_change_taken_as_resolved": "57%"}, "Tauc gap": {"bar": "missed, with an error in a change of 23%, against a bar of 9% and 39% for predicting no change", "least_change_taken_as_resolved": "26%"}, "mean bond length": {"bar": "missed, with an error in a change of 2.7% among films, against a bar of 2% and 22% for predicting no change", "least_change_taken_as_resolved": "4%"}, "mean coordination number": {"bar": "missed, with an error in a change of 13% (15% among films), against a bar of 10% and 69% for predicting no change", "least_change_taken_as_resolved": "17%"}}}, "density_g_per_cm3": {"mean": 5.984, "standard_error": 0.077, "cells": 5}, "youngs_modulus_gpa": {"mean": 133.795, "standard_error": 6.238, "cells": 5}, "refractive_index": {"mean": 2.116, "standard_error": 0.009, "cells": 3}, "static_dielectric_constant": {"mean": 18.893, "standard_error": 0.38, "cells": 3}, "tauc_gap_ev": {"mean": 4.424, "standard_error": 0.077, "cells": 3}, "mean_coordination": {"mean": 5.851, "standard_error": 0.035, "cells": 5}, "mean_bond_length_angstrom": {"mean": 2.024, "standard_error": 0.004, "cells": 5}, "formation_energy_ev_per_atom": {"mean": -3.495, "standard_error": 0.005, "cells": 5}, "neighbours": {"Al": {"O": {"number": 4.65, "median_distance_angstrom": 1.804}}, "Hf": {"O": {"number": 6.471, "median_distance_angstrom": 2.107}}, "O": {"Al": {"number": 0.567, "median_distance_angstrom": 1.804}, "Hf": {"number": 1.006, "median_distance_angstrom": 2.107}, "Ti": {"number": 0.662, "median_distance_angstrom": 1.931}, "Zr": {"number": 0.869, "median_distance_angstrom": 2.143}}, "Ti": {"O": {"number": 5.425, "median_distance_angstrom": 1.931}}, "Zr": {"O": {"number": 6.628, "median_distance_angstrom": 2.143}}}, "spectrum": {"note": "Near and below the gap it includes the defect states that so fast a quench leaves.", "photon_energy_ev": [3.4, 3.9, 4.4, 4.9, 5.4, 5.9, 6.4, 6.9, 7.4], "epsilon_2": [0.0, 0.001, 0.014, 0.365, 1.406, 2.336, 2.898, 3.509, 4.137]}, "notes_on_the_results": {"remarks": ["Cell 4 gave no relaxation. The relaxation stalled.", "HSE06's highest filled and lowest empty levels at Γ, which may be a defect's, lie 3.97, 4.41, 4.52 eV apart in the cells. It puts the six levels on each side of the gap 1.25 eV further apart, on average, than r²SCAN does.", "Tauc's line is fitted to the cells' mean r²SCAN spectrum of independent electrons, raised by that much, where α is 30,000 to 200,000 cm⁻¹. α first reaches 10,000 cm⁻¹ at 4.65 eV and 100,000 cm⁻¹ at 5.25 eV.", "The cells' own indices are 2.100, 2.129, 2.120, and those cells' mean density is 6.049 g/cm³."]}, "run_times": ["melt and quench on the learned potential PET-MAD-S 1.6 (with VASP's single points, to correct its pressure), 6 runs (98 to 101 atoms): 4,813 to 8,965 s each on 4 vCPUs (AMD EPYC).", "r²SCAN+rVV10 relaxation in VASP, 6 runs (98 to 101 atoms): 268 to 5,506 s each on 16 vCPUs (AMD EPYC, Intel Xeon).", "r²SCAN response to a field in VASP, 3 runs (101 atoms): 1,246 to 2,252 s each on 16 vCPUs (AMD EPYC).", "r²SCAN+rVV10 force constants in VASP, 3 runs (101 atoms): 661 to 1,048 s each on 16 vCPUs (AMD EPYC, Intel Xeon).", "r²SCAN+rVV10 elastic constants in VASP, 5 runs (98 to 101 atoms): 967 to 1,787 s each on 16 vCPUs (AMD EPYC, Intel Xeon).", "HSE06 levels in VASP, 3 runs (101 atoms): 186 to 379 s each on 16 vCPUs (AMD EPYC, Intel Xeon).", "r²SCAN optical spectrum in VASP, 3 runs (101 atoms): 613 to 1,047 s each on 16 vCPUs (AMD EPYC)."]}